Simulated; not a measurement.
{"formula": "Y3Au3Bi4", "space_group": "I-43d", "property": "large polarons", "method": {"name": "r²SCAN+rVV10, by Fröhlich's model and Feynman's solution of it, from the band masses, the Born charges and the vibrations at Γ, with the response to a field in r²SCAN", "program": "dft", "known_error": "In our tests on six simple semiconductors and halides, the electrons' coupling lay within 20% of the value that follows from measurements in five (listed by Devreese, arXiv:cond-mat/0004497) and was half of it in CuCl (whose measured phonon we took from memory), and holes, edges of d or f bands and compounds of Pb, Bi or Po weren't tested."}, "notes": ["Spin–orbit coupling is left out. Where an edge is made of the levels of Au or Bi, other than s levels, it can change that carrier's mass severalfold, and the other values change with the mass.", "Masses are in electron masses, at the polar phonons' energy from each band edge, and α is the Fröhlich coupling. The model leaves out short-range forces, which can trap a carrier whatever its α.", "Here k is in the reciprocal vectors of the cell that is given.", "The remaining notes are on the crystal's structure and ground state.", "Without spin–orbit coupling, the gap in r²SCAN+rVV10 of a compound of Pb, Bi or Po can be far wider than the real one, as it is in PbTe and Bi₂Te₃.", "With spin–orbit coupling a gap in r²SCAN+rVV10 is usually too narrow, so it needn't be nearer the real one than the gap without."], "caution": "Some of these results are doubtful; see the notes after them.", "structure": {"cell": {"a": 10.061}, "sites": [["Y", "12a", 0.375, 0, 0.25], ["Au", "12b", 0.875, 0, 0.25], ["Bi", "16c", 0.0904, 0.0904, 0.0904]], "relaxed_in": "r²SCAN+rVV10", "starting_structure": "a calculated one from the Alexandria database"}, "values": {"electron_frohlich_coupling": 0.091, "electron_polaron_binding_meV": 1.3, "electron_polaron_mass_m_e": 0.18, "hole_frohlich_coupling": 0.192, "hole_polaron_binding_meV": 2.8, "hole_polaron_mass_m_e": 0.74, "mean_longitudinal_polar_phonon_meV": 14}, "ground_state": {"method": "r²SCAN+rVV10", "program": "dft", "energy_above_hull_meV_per_atom": 0, "magnetic_order": "none"}, "notes_on_the_results": {"notes": ["ε∞ is 29.84 and ε₀ is 37.7, and 1/ε∞ − 1/ε₀, as a mean over directions, is 0.00699. The longitudinal polar modes that screen most lie between 6 and 17 meV.", "Electrons, at a point near k = (0.59, 0, 0): the conductivity mass is 0.17, and α uses ⟨√m⟩² = 0.17. Summed over the polar modes, α is 0.09, and with a mean phonon of 14 meV the length √(ħ/2mω) is 39.1 Å. The polaron is bound by 1.3 meV, and its mass is 0.18.", "Holes, at a point near k = (0.28, 0.28, 0): the conductivity mass is 0.71, and α uses ⟨√m⟩² = 0.77. Summed over the polar modes, α is 0.19, and with a mean phonon of 14 meV the length √(ħ/2mω) is 18.5 Å. The polaron is bound by 2.8 meV, and its mass is 0.74. With the band's anisotropy, the coupling is taken to add to the polaron's mass as α = 0.21 would in a round band. By direction and band, the masses run from about 0.45 to 1.7 or more, so one mass stands for them only roughly.", "With so narrow a calculated gap, ε∞ and a light band's mass can be far off, and the polarons' values with them.", "The remaining notes are on the crystal's structure and ground state.", "The ground state's band edges weren't searched for again with spin–orbit coupling, so its gap with that may be too wide."]}, "run_times": {"this_property": ["r²SCAN+rVV10 finite-difference Γ-point phonons with their ground state (20 atoms, 5×5×5 k-mesh): 8.7 min on 16 vCPUs (Intel Xeon).", "r²SCAN DFPT permittivity and Born charges with their ground state (20 atoms, 5×5×5 k-mesh, further k-points of its own for the field's response): 95 s on 16 vCPUs (AMD EPYC).", "r²SCAN+rVV10 single point with band energies, 2 runs (20 atoms, 4×4×4 k-mesh): 50 s (bands at 50 k-points) and 89 s (bands at 92 k-points) on 16 vCPUs (Intel Xeon).", "r²SCAN+rVV10 single point with band energies, 2 runs (20 atoms, 4×4×4 k-mesh, bands at 1 k-point): 27 to 30 s each on 4 vCPUs (Intel Xeon).", "Together these used 3.4 vCPU-hours."]}}